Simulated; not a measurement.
{"formula": "AgCuZrS3", "space_group": "Pnma", "property": "electric field gradients and quadrupole couplings", "method": {"name": "r²SCAN", "program": "dft", "known_error": "In our tests on 74 crystals, 83 quadrupole couplings of various elements lay typically 10% from the measured ones, and within 25% four times in five, though small ones can be far off."}, "notes": ["The gradients are for atoms at rest. Vzz is the tensor's principal value of largest size. A coupling is the size of eQVzz/h, for the isotope's tabulated quadrupole moment Q (Stone, IAEA, INDC(NDS)-0833, 2021). A site's number counts its element's sites in the structure's order.", "The remaining notes are on the crystal's structure and ground state.", "r²SCAN puts Cu's and Ag's filled d levels too high, so such a compound's gap is typically 0.6 to 1.1 eV too narrow, and can close."], "caution": "Some of these results are doubtful; see the notes after them.", "values": {"sites": {"Ag": {"Vzz_1e21_V_per_m2": -7.75, "asymmetry": 0.89}, "Cu": {"Vzz_1e21_V_per_m2": 2.39, "asymmetry": 0.34, "Vzz_axis": "towards a neighbouring S", "isotope": "63Cu", "quadrupole_coupling_size_MHz": 12.7, "highest_NQR_line_MHz": 6.46}, "Zr": {"Vzz_1e21_V_per_m2": 2.21, "asymmetry": 0.8, "isotope": "91Zr", "quadrupole_coupling_size_MHz": 9.41, "highest_NQR_line_MHz": 2.57}, "S1": {"Vzz_1e21_V_per_m2": 4.22, "asymmetry": 0.49, "isotope": "33S", "quadrupole_coupling_size_MHz": 7.09, "highest_NQR_line_MHz": 3.68}, "S2": {"Vzz_1e21_V_per_m2": 2.73, "asymmetry": 0.64, "isotope": "33S", "quadrupole_coupling_size_MHz": 4.57, "highest_NQR_line_MHz": 2.44}, "S3": {"Vzz_1e21_V_per_m2": 4.16, "asymmetry": 0.29, "isotope": "33S", "quadrupole_coupling_size_MHz": 6.99, "highest_NQR_line_MHz": 3.54}}}, "structure": {"cell": {"a": 9.858, "b": 3.727, "c": 13.179}, "sites": [["Ag", "4c", 0.1851, 0.25, 0.0395], ["Cu", "4c", 0.3538, 0.25, 0.7005], ["Zr", "4c", 0.381, 0.25, 0.2461], ["S", "4c", 0.1496, 0.25, 0.6113], ["S", "4c", 0.1407, 0.25, 0.3084], ["S", "4c", 0.5622, 0.25, 0.6232]], "relaxed_in": "r²SCAN", "starting_structure": "a calculated one from the Open Quantum Materials Database"}, "ground_state": {"method": "r²SCAN", "program": "dft", "energy_above_hull_meV_per_atom": 5, "magnetic_order": "none"}, "notes_on_the_results": {"notes": ["By Löwdin's projections, Cu's d orbitals hold 9.72 electrons, and dxy + dx²−y² − (dxz + dyz)/2 − dz² is +0.06, with z along the axis of Vzz. These counts move charge from anions to cations, so they compare only between sites with like neighbours, and to about 0.03 electron. A positive imbalance makes Vzz more positive, but uneven p orbitals, which aren't counted, often outweigh it.", "Where the asymmetry is near 1, Vzz's sign and axis say little.", "The remaining notes are on the crystal's structure and ground state.", "The crystal's relaxation moved far from the starting structure."]}, "run_times": {"this_property": ["r²SCAN single point with electric field gradients (24 atoms, 84 k-points): 17 s on 16 vCPUs (Intel Xeon).", "r²SCAN single point (24 atoms, 84 k-points): 30 s on 16 vCPUs (Intel Xeon).", "Together these used 13 vCPU-minutes."]}}